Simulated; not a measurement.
{"formula": "BaPt2Si2", "space_group": "Fddd", "property": "relaxed structure and formation energy", "method": {"name": "r²SCAN", "program": "our DFT code", "known_error": "On alloys and other crystals with few anions or none in our tests, it missed measured formation enthalpies by 0.05 eV per atom and volumes by 1.5% on average. Its competing phases and elements may have used any of our builds. Put on one zero, their energies agreed within 0.13 meV per atom in nine of ten, but about one magnetic run in fifty ended in another state."}, "notes": ["A learned potential took the relaxation's first steps, and DFT finished it. No distortion of lower symmetry was looked for, except any that an order of spins or orbitals brings, so the crystal may be unstable against one.", "The values with spin–orbit coupling rest on a further run, with no atom moved. All the others leave it out. In our tests on six compounds, our DFT code and VASP differed by 0.01 eV per atom on average in the coupling's effect on the formation energy.", "The hull is built from a list of measured and predicted phases of these elements, in the same method. Most of those were relaxed by a learned potential and then loosely by DFT, which in a few left the potential's cell as it was.", "In our tests the cohesive energies of 22 transition metals missed by 0.4 eV per atom on average, and a compound carries its elements' errors in proportion.", "The states at the Fermi level are averaged over about 0.1 eV.", "The formation energy is relative to bcc Ba, fcc Pt and diamond Si."], "structure": {"origin_choice": 2, "cell": {"a": 6.933, "b": 11.048, "c": 11.443}, "sites": [["Ba", "8a", 0.125, 0.125, 0.125], ["Pt", "16f", 0.125, 0.4909, 0.125], ["Si", "16g", 0.125, 0.125, 0.4557]], "relaxed_in": "r²SCAN", "before_relaxation": {"source": "a calculated one from the Open Quantum Materials Database", "space_group": "Fddd", "origin_choice": 2, "cell": {"a": 6.989, "b": 11.053, "c": 11.584}, "sites": [["Ba", "8a", 0.125, 0.125, 0.125], ["Pt", "16f", 0.125, 0.4893, 0.125], ["Si", "16g", 0.125, 0.125, 0.4574]]}}, "values": {"formation_energy_eV_per_atom": -0.955, "energy_above_hull_meV_per_atom": 81, "cohesive_energy_eV_per_atom": 5.5, "band_gap_eV": 0.0, "states_at_fermi_level_per_eV_per_atom": 0.49, "unenhanced_sommerfeld_coefficient_mJ_per_K2_per_mol_of_atoms": 1.16, "density_g_per_cm3": 8.85, "volume_Å3_per_atom": 21.91, "magnetic_order": "none", "formation_energy_with_spin_orbit_eV_per_atom": -0.939, "band_gap_with_spin_orbit_eV": 0.0, "states_at_fermi_level_with_spin_orbit_per_eV_per_atom": 0.49, "dimensions_of_bonding": 3, "is_polar": false, "nearest_neighbours_Å": {"Pt–Si": 2.34, "Ba–Si": 3.39}, "neighbours": {"Ba": "6 Si (4 at 3.39 and 2 at 3.78 Å) and 8 Pt (4 at 3.58 and 4 at 3.77 Å) [4 more Si at 3.97 Å]", "Pt": "4 Si (2 at 2.34 and 2 at 2.44 Å), 1 Pt at 2.96 Å and 4 Ba (2 at 3.58 and 2 at 3.77 Å) [2 more Pt at 3.35 Å]", "Si": "4 Pt (2 at 2.34 and 2 at 2.44 Å), 3 Ba (2 at 3.39 and 1 at 3.78 Å) and 2 Si at 3.41 Å [2 more Ba at 3.97 Å]"}, "lowest_mixture_of_other_formulas": [{"formula": "BaPt4Si4", "space_group": "I4/m", "share_of_atoms": 0.6, "formation_energy_eV_per_atom": -0.877, "structure_is_from": "Alexandria"}, {"formula": "BaPtSi", "space_group": "P2_13", "share_of_atoms": 0.4, "formation_energy_eV_per_atom": -1.078, "structure_is_from": "the Materials Project"}], "energy_above_that_mixture_meV_per_atom": 2}, "notes_on_the_results": {"notes": ["The crystal lies 81 meV per atom above another structure of this formula, one built by analogy with a form of BaRu₂Ge₂, in space group C2/c. That structure has a formation energy of −1.036 eV per atom and 21.5 Å³ per atom, and is listed with 10 atoms in its primitive cell. On its own mesh of k-points, that structure's gap is zero in r²SCAN.", "The relaxed crystal is itself among the listed phases, one from OQMD.", "No lower state came from starting with parallel spins."]}, "run_times": {"relaxation_and_ground_state": ["The learned potential PET-MAD, first guess at the structure, which DFT may not use (10 atoms): 10 s on 4 vCPUs (Intel Xeon).", "Our DFT code, r²SCAN single point, 4 runs (10 atoms): from 11 s (45 k-points, spin-polarised) to 18 s (189 k-points, spin-polarised, light settings) on 4 vCPUs (AMD EPYC), summing to 56 s.", "Our DFT code, r²SCAN single point (10 atoms, 8×8×8 k-mesh): 11 s on 16 vCPUs (AMD EPYC).", "Our DFT code, r²SCAN relaxation (10 atoms, 6×6×6 k-mesh, 5 steps): 11 s on 16 vCPUs (AMD EPYC).", "Our DFT code, r²SCAN single point with band energies (10 atoms, 6×6×6 k-mesh, bands at 171 k-points): 12 s on 16 vCPUs (AMD EPYC).", "Our DFT code, r²SCAN single point with density of states (10 atoms, 105 k-points, 840-point k-mesh for the density of states): 12 s on 16 vCPUs (AMD EPYC).", "Our DFT code, r²SCAN+SOC single point with density of states (10 atoms, 105 k-points, 840-point k-mesh for the density of states): 26 s on 16 vCPUs (AMD EPYC).", "Together these used 24 vCPU-minutes."]}}